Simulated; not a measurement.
{"formula": "SrAg2S2", "space_group": "P-3m1", "property": "spin–orbit splittings at the band edges", "method": {"name": "r²SCAN with spin–orbit coupling", "program": "dft", "known_error": "In our tests on 11 semiconductors with no atom heavier than tellurium, r²SCAN's split-off energies were typically 5% under the measured ones (in Carrier and Wei, arXiv:cond-mat/0403409), while its gaps are usually too narrow, and its spin splittings have had only one test against measurement (Sakano et al., arXiv:1205.3005)."}, "notes": ["The bands, and so the gap, were made self-consistent with spin–orbit coupling, with no atom moved.", "The crystal has an inversion, which with time reversal keeps every level twofold, so no band's spins are split.", "The remaining notes are on the crystal's structure and ground state.", "r²SCAN puts Cu's and Ag's filled d levels too high, so such a compound's gap is typically 0.6 to 1.1 eV too narrow, and can close."], "values": {"r²SCAN_gap_without_the_coupling_eV": 1.26, "r²SCAN_gap_with_the_coupling_eV": 1.25, "valence_top_at": "Γ", "conduction_bottom_at": "Γ", "valence_spin_splitting_meV": 0, "valence_spin_splitting_coefficient_α_eV_Å": 0, "conduction_spin_splitting_meV": 0, "conduction_spin_splitting_coefficient_α_eV_Å": 0}, "structure": {"cell": {"a": 4.282, "c": 7.02}, "sites": [["Ag", "2d", "1/3", "2/3", 0.379], ["Sr", "1a", 0, 0, 0], ["S", "2d", "1/3", "2/3", 0.7603]], "relaxed_in": "r²SCAN", "starting_structure": "a calculated one from the Alexandria database"}, "ground_state": {"method": "r²SCAN", "program": "dft", "energy_above_hull_meV_per_atom": 2, "magnetic_order": "none"}, "notes_on_the_results": {"notes": ["Without the coupling, the valence edge at Γ has three levels within 130 meV. With it, the second pair of levels there lies 6.4 meV lower than the first, and the third 136 meV lower. The closest fit to one threefold level has a split-off energy of 10 meV. That doesn't count as a value, since unrelated levels can fit so small an energy by chance.", "Without the coupling, the conduction edge isn't a threefold level that lies clear of the other bands, so it gets no split-off energy."]}, "run_times": {"this_property": ["r²SCAN+SOC single point with band energies (5 atoms, 108 k-points, with a search for the band edges over many further k-points): 6 s on 16 vCPUs (AMD EPYC)."]}}